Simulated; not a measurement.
{"formula": "CaCu9Ag2", "space_group": "R-3m", "property": "orbital make-up of the electronic states", "method": {"name": "r²SCAN, with Löwdin's projections of the states", "program": "our DFT code", "known_error": "In our tests on 61 crystals, our DFT code and VASP agreed within 0.05 eV on a centre and 1 point on a share nine times in ten, but another choice of orbitals often changes a share by 10 to 60% of itself, and typically moves a centre by 0.1 eV, or by 0.3 for an early metal's d and 0.7 for a metal's p."}, "notes": ["Our DFT code projects the states on free atoms' orbitals, made orthogonal by Löwdin's method, and our own script averages over energy, so counts and shares are approximate.", "A shell's centre is the mean energy of the middle 80% of its filled states, over all its element's atoms, and its marks are the means around their 10% and 90% points. Its count includes its share of the bonds, so a formally empty shell has one too.", "Energies are from the Fermi level, and states are counted down to −12 eV. A shell may have gaps between its marks, so its centre is a mean and needn't be a level. Weight in a distant band can pull a mark far out, and the centre too.", "Densities of states are of both spins, and are converged to about 5%, except beside narrow peaks and in dips. Those at the Fermi level are averaged over about 0.1 eV, so beside a steep edge they take in its tail.", "The empty d shell of Ca is projected on for the shares, and not for the counts.", "The d shell of Ca is wide enough to take in part of the neighbours' states, so its weight at the Fermi level can be too high."], "caution": "Some of these results are doubtful; see the notes after them.", "structure": {"cell": {"a": 4.95, "c": 23.769}, "sites": [["Ca", "3a", 0, 0, 0], ["Cu", "3b", 0, 0, 0.5], ["Cu", "6c", 0, 0, 0.3337], ["Cu", "18h", 0.1651, 0.8349, 0.2484], ["Ag", "6c", 0, 0, 0.1457]], "relaxed_in": "r²SCAN", "starting_structure": "a calculated one from the Alexandria database"}, "values": {"filled_shells": {"Cu 3d": {"electrons_per_atom": 9.8, "centre_eV": -3.01, "lower_mark_eV": -4.4, "upper_mark_eV": -1.9}, "Ag 4d": {"electrons_per_atom": 9.9, "centre_eV": -4.83, "lower_mark_eV": -5.8, "upper_mark_eV": -3.1}}, "states_at_the_fermi_level_per_eV_per_atom": 0.31, "mean_states_per_eV_per_atom_in_ranges_from_the_fermi_level": {"−1.5 to 0 eV": 0.3, "−0.3 to 0 eV": 0.31, "0 to 0.3 eV": 0.31, "0 to 1.5 eV": 0.34}, "shares_at_the_fermi_level_percent": {"Cu 3d": 24, "Ca 3d": 8, "Ag 4d": 2, "the rest": 67}, "states_at_the_fermi_level_per_eV_per_atom_of_its_element": {"Ca 3d": 0.28, "Cu 3d": 0.1, "Ag 4d": 0.037}}, "ground_state": {"method": "r²SCAN", "program": "our DFT code", "energy_above_hull_meV_per_atom": 37, "magnetic_order": "none"}, "notes_on_the_results": {"notes": ["Within 1.5 eV of the Fermi level the density of states, per eV and atom and averaged over about 0.1 eV, is highest (0.62) at the lower end of that range. Within 1.5 eV of the Fermi level it is lowest (0.25) at −0.60 eV.", "The rest of the states lies in shells that aren't named, such as most elements' outer s, or in no orbital, as between the atoms. At the Fermi level it is so large that the named shells are a poor description. Most metals' empty p shells aren't projected on, so their neighbours' counts and shares take in part of that weight."]}, "run_times": {"this_property": ["Our DFT code, r²SCAN single point with density of states, 2 runs (12 atoms, 9×9×9 k-mesh, 16×16×16 k-mesh for the density of states): 58 s to 1.7 min each on 16 vCPUs.", "Of these, the runs added for the analysis of the shells (methods run: r²SCAN) used 15 vCPU-minutes.", "Of these, the runs added for the analysis of the Fermi level (methods run: r²SCAN) used 28 vCPU-minutes.", "A calculation may also rest on runs that weren't added for it."]}}